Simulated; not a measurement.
{"formula": "Tl3PaPu3S8", "space_group": "R-3m", "property": "magnetic ordering temperature, exchange couplings and magnons", "method": {"name": "r²SCAN+rVV10 fit to collinear orders' energies, with a classical Monte Carlo", "program": "The DFT code and UppASD 6.0.2", "known_error": "Our tests had too few crystals with such spins to give its error."}, "notes": ["These values belong to the calculated collinear order, which may well not be the real one, and another order would have others.", "Because of the f moments of Pa and Pu, none of the figures below is given as a value.", "The Curie–Weiss temperature is much rougher than an ordering temperature, and can have the wrong sign where couplings compete.", "The remaining notes are on the crystal's structure and ground state.", "Few compounds of Pa have been made, so a missing competing phase is likelier than usual.", "A partly filled 5f shell has several states in r²SCAN, and a calculation can end in one that is up to 0.1 eV per atom above the lowest, with another gap and another ranking of the magnetic orders.", "The ground state's moments on protactinium and plutonium are the spins alone, without the orbital moments that spin–orbit coupling brings. The real moments on protactinium and plutonium, and their order, may be quite different, or they may vanish.", "r²SCAN puts the filled 5f levels of protactinium and plutonium too high and the empty ones too low, so the real gap may be much wider than r²SCAN's.", "r²SCAN+rVV10 can choose the wrong magnetic order, or give one to a crystal that really has none."], "caution": "Some of these results are doubtful; see the notes after them.", "values": {"neel_temperature_K": null}, "structure": {"cell": {"a": 8.19, "c": 22.161}, "sites": [["Tl", "9d", 0.5, 0, 0.5], ["Pa", "3a", 0, 0, 0], ["Pu", "9e", 0.5, 0, 0], ["S", "6c", 0, 0, 0.2671], ["S", "18h", 0.1615, 0.8385, 0.0661]], "relaxed_in": "r²SCAN+rVV10", "starting_structure": "a calculated one from the Alexandria database"}, "ground_state": {"method": "r²SCAN+rVV10", "program": "dft", "energy_above_hull_meV_per_atom": 36, "magnetic_order": "antiferromagnetic", "kind_of_order_is_decided_in_this_method": false}, "notes_on_the_results": {"notes": ["The couplings are from the energies of collinear orders, with the relaxed crystal held. 14 runs were made, in cells of up to 30 atoms, of which 3 are left out, for moments that changed their sizes or directions. The k-meshes have 24 to 64 points.", "They are fitted to E = −Σ J e·e over pairs of unit vectors, so a positive J favours parallel spins. There are 7 couplings, out to 8.2 Å, which take in those of longer bonds. The fit has no separate term for 2 bonds within that reach, the shortest at 8.19 Å, so their couplings are either missing or taken in by others. They have as many terms as there are energies, so nothing tests the fit. The spins are Pa 0.9 and Pu 5.0 μB, by the orders' net moments. Spin–orbit coupling is left out, and the functional describes the f moments of Pa and Pu badly, so what follows may be far from the truth. One of the orders lies 11 meV per spin below the calculated order.", "The chief couplings in meV, each with the first atom's number of such neighbours and how their spins lie: Pa–Pu +13.1 (6 at 4.09 Å, parallel), +8.8 (6 at 7.09 Å, parallel), −0.34 (6 at 7.76 Å, opposed); Pu–Pu −4.6 (4 at 4.09 Å, parallel), −12.4 (4 at 7.09 Å, parallel), +0.12 (4 at 7.76 Å, opposed); Pa–Pa +15.0 (6 at 8.19 Å, parallel).", "All of one atom's couplings add up to: Pa +224, Pu −23.6 meV. In such a sum each counts as positive where it favours this order. In the model, parallel spins lie 0.66 meV per spin above this order, with the structure held.", "Cooled in UppASD, the model ends in a spiral or canted state, 12 meV per spin below this order. That gain is 38.9% of the cooled state's energy. In that state the Pa–Pu pairs at 4.09 Å that are parallel in this order have a mean cosine of +0.43, and the Pu–Pu pairs at 7.09 Å that are parallel in this order have a mean cosine of −0.21.", "In a classical Monte Carlo (UppASD) the cooled state orders at 209 K, against 470 K in mean field. That state isn't the collinear order that was calculated. In one direction its order has next to no stiffness, since its layers or chains are hardly coupled or since couplings cancel, and a lone layer or chain of such spins never quite orders. So the Monte Carlo's figure is only an estimate: the temperature at which the order spreads across the finite sample that was simulated, or across one of its layers. Whether and where the real crystal orders would depend on its anisotropy and on quantum fluctuations, which are left out. The Curie–Weiss temperature is −191 K for these classical spins.", "With the same couplings, quantum spins that all had one S would have mean-field and Curie–Weiss temperatures (S + 1)/S times as large as these classical ones. But the model's moments differ in size, and if the real spins do too, no such factor holds.", "The remaining notes are on the crystal's structure and ground state.", "The magnetic order is undecided, since the lowest states are too close to rank with confidence.", "The ground state's band edges weren't searched for again with spin–orbit coupling, so its gap with that may be too wide."]}, "run_times": {"this_property": ["r²SCAN+rVV10 single point, 14 runs (spin-polarised): from 26 s (15 atoms, 4×4×4 k-mesh) to 7.3 min (30 atoms, 24 k-points) on 16 vCPUs, summing to 48 min.", "UppASD, classical Heisenberg Monte Carlo temperature scan with the model's ground state (8 spins and 78 couplings per cell, supercells of some thousands of spins): 56 s on 16 vCPUs (Intel Xeon).", "Together these used 13 vCPU-hours."]}}